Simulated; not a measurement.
{"subject": "A step of wet etching: the Si–O bond of Si(OSiH₃)F₂–OSiH₃, attacked in water by NH₂OH, by its O, with 3 further water molecules", "context": "The cluster is a free molecule that stands for one site of SiO₂, with no lattice to hold it. The etchant is met in hydroxylamine strippers. Clusters and etchants are crossed systematically, so this needn't be a workable etch, and one step's rate isn't a film's etch rate.", "cluster_smiles": "F[Si:1](F)(O[SiH3])[O:2][SiH3]", "etchant_smiles": "[OH:3]N", "numbered_atoms": "1 is the centre, 2 leaves it, and 3 or an atom like it attacks. Protons on N, O, S and halogens are free to move, so the names are of the starting forms.", "total_charge": 0, "method": {"search": "A learned potential (OrbMol-v2), with a correction for the solvent that we fitted to DFT, searched at random for the complexes, intermediates and saddles, with protons passing directly or by way of the other molecules. It kept only paths on which the named etchant breaks the named bond, though a water may bind the centre too, and which leave the cluster's other bonds whole. So an attack by another of the molecules, on another bond or on a capping group may be faster. Most of that search ran on a quicker network that we taught to copy the potential, which then refined the lowest. All structures are closed shells, so no path by way of radicals, or of the solid's own electrons and holes, was searched.", "structures_and_vibrations": "B3LYP-D4 in PySCF, in a C-PCM continuum of water with SMD's radii (but at least 2 Å for metals), then converged the lowest candidates, followed each saddle downhill to both its ends by relaxations in short steps, and gave the vibrations, by differences of its forces. Its basis is def2-SVP on H to F, and def2-TZVP on heavier atoms without the main groups' f functions, with diffuse functions on N, chalcogens and halogens. Every structure, vibration and energy here is from DFT or beyond. ", "energies": "Final energies are single points by PySCF, in the def2-TZVPD basis with density fitting, in SMD's continuum of water at 25 °C, with SMD18's radii for Br and I and at least 2 Å for each metal. Elements past Kr have def2's scalar-relativistic core potentials, and there is no other relativity, no spin–orbit coupling and no counterpoise correction. The second continuum is C-PCM, with 1.2 times the van der Waals radii (1.32 Å for H, and at least 2.4 Å for metals) and no surface tensions. The values in a vacuum are on the same structures. There most ions with two or more negative charges don't bind their last electrons, which only the basis holds in. CCSD(T) is a composite estimate of its basis limit in a vacuum, with ωB97M-V's solvation energy added: Hartree–Fock in quadruple zeta, MP2's correlation extrapolated from triple and quadruple zeta (both by PySCF), and Psi4's DLPNO-CCSD(T) less its local MP2 in triple zeta, with its normal cut-offs, but for a tight one on pairs and looser ones on triples. The bases are jun-cc-pV(n+d)Z for H, B to F and Al to Cl, cc-pwCVnZ for the d block, and aug-cc-pwCVnZ less its highest diffuse shell for the heavier p block, with core potentials from Cu on. The d block's outer cores and the heavier p block's d shells are correlated, and other cores are frozen. On 14 small reactions of ours, the local approximation was 0.014 eV (0.6% of their mean size) from canonical CCSD(T) on average, and at most 0.04 eV (3%), and bound every complex a little too weakly.", "charges_and_bond_orders": "Charges, Wiberg's bond orders (both in intrinsic atomic orbitals) and frontier levels are ωB97M-V's in SMD. Atoms are numbered by their lines in that point's own structure, and angles are in degrees.", "free_energies": "A free energy adds to each method's energy the zero-point and thermal terms of a rigid rotor and harmonic oscillator, with Grimme's free-rotor entropy for soft modes, at 1 mol/L. Each state is the lowest arrangement that was found for it, with no symmetry number or entropy of conformers, so values are for one bond. Changes of conformer and of hydrogen bonds, the moves of protons away from an intermediate's centre or within the reactants' and products' complexes, and a metal's uptake of water are all taken to be fast.", "barriers_and_rates": "The barrier is the largest rise in free energy along the path, from the separate reactants, their complex, or any intermediate that is reached before that rise's top. B3LYP-D4, with estimated thermal terms, judges which minima off the path are so reached. But where such a minimum seemed deep enough to raise the barrier, and its way in lay within about 30 kJ/mol of that top, ωB97M-V at 25 °C settles it for all methods. Every method's barrier is along the path that is lowest by ωB97M-V, which needn't be its own lowest. Rates are Eyring's, with no tunnelling or recrossing. The continuum is that of pure water at 25 °C at every temperature, which is a rough stand-in for a hot or concentrated bath, and its own entropy is counted in the energy. Bringing molecules together costs a gas's entropy here, so a barrier from the separate reactants probably grows too fast with temperature, by roughly 15 kJ/mol in 100 K, and these rates give no reliable activation energy."}, "known_errors": "These calculations missed their check against measurements, in every method. On 31 measured rates of molecules in water, ωB97M-V's barriers are 13 kJ/mol (17%) off on average, which is over a hundredfold in rate. It orders 49 of 53 clearly different pairs of molecules' rates rightly, but its differences are about as far off as the measured ones are large. Against 19 etch rates of Si, Ge and their compounds, each taken as one site's barrier, it's 27 kJ/mol (30%) off, and orders only 16 of 21 clear pairs rightly, so it doesn't predict selectivities. Its 22 activation energies are 30 kJ/mol (51%) too low on average. No molecule tested an oxidation, fluoride's attack on Si, or any bond of Si or Ge but Si–O, and nothing tested HfO₂, ZrO₂, a low-k film or any III–V compound but AlN. For Si–O bonds, ωB97M-V's barriers are 13 kJ/mol (19%) too high on average for four methylsiloxanes with H₃O⁺ and OH⁻, but 30 (30%) too low against six etch rates of silica. In our own tests, three new searches in place of the one, with an earlier and less thorough way of following them up, moved 102 barriers by 4 kJ/mol (6%) on average, 13 of them by over 10, and by at most 26. Converging and vibrating the structures again in a triple-zeta basis on every atom moved 21 smaller cases' barriers by 1.2 kJ/mol (1.4%) on average, and by at most 4. The forces leave out the grid's response. Adding it, on a finer grid, moved 34 structures' free energies by 0.3 kJ/mol on average (0.4% of a typical barrier), and by at most 3.", "separate_reactants": {"about": "The zero of every level is the cluster alone at 1 mol/L, and the etchant together with its waters at 1 mol/L, each in the continuum.", "cluster": {"centre": "Si2", "centre's_charge": 2.09, "centre's_neighbours": [{"atoms": "Si2–O6", "group": "O(Si), which leaves", "length_ang": 1.59, "bond_order": 0.78, "charge": -1.02, "hydrogen_bonds_accepted": 0}, {"atoms": "Si2–F1", "group": "F", "length_ang": 1.597, "bond_order": 0.64, "charge": -0.58, "hydrogen_bonds_accepted": 0, "angle_from_the_leaving_atom": 109}, {"atoms": "Si2–F3", "group": "F", "length_ang": 1.596, "bond_order": 0.64, "charge": -0.58, "hydrogen_bonds_accepted": 0, "angle_from_the_leaving_atom": 109}, {"atoms": "Si2–O4", "group": "O(Si)", "length_ang": 1.589, "bond_order": 0.78, "charge": -1.02, "hydrogen_bonds_accepted": 0, "angle_from_the_leaving_atom": 115}], "highest_filled_eV": -11.351, "lowest_empty_eV": 0.655, "imaginary_modes_counted_as_real_per_cm": ["36i"]}, "etchant_with_its_waters": {"molecules": "H₃NO + 3 H₂O", "highest_filled_eV": -10.059}}, "mechanism": "associative: the centre takes a new group, and the bond breaks afterwards", "lowest_path_found": [{"point": "the reactants' complex", "molecules": "Si₃H₆O₂F₂ + H₃NO + 3 H₂O", "free_energy_at_25_C_kJ_per_mol": {"ωB97M-V": 24.2, "PBE0-D3(BJ)": 29.0, "r²SCAN-D4": 23.4, "LC-ωPBE-D3(BJ)": 29.2, "ωB97M-V in C-PCM": 30.0}, "energy_without_thermal_terms_by_ωB97M-V_kJ_per_mol": -39.2, "centre": "Si2", "centre's_charge": 2.06, "centre's_neighbours": [{"atoms": "Si2–O6", "group": "O(Si), which leaves", "length_ang": 1.595, "bond_order": 0.78, "charge": -1.01, "hydrogen_bonds_accepted": 0}, {"atoms": "Si2–F1", "group": "F", "length_ang": 1.601, "bond_order": 0.64, "charge": -0.58, "hydrogen_bonds_accepted": 0, "angle_from_the_leaving_atom": 106}, {"atoms": "Si2–F3", "group": "F", "length_ang": 1.601, "bond_order": 0.63, "charge": -0.57, "hydrogen_bonds_accepted": 0, "angle_from_the_leaving_atom": 111}, {"atoms": "Si2–O4", "group": "O(Si)", "length_ang": 1.595, "bond_order": 0.77, "charge": -1.01, "hydrogen_bonds_accepted": 0, "angle_from_the_leaving_atom": 117}]}, {"point": "saddle 1", "what": "Between the two ends of its descents, Si2–O8 forms.", "unstable_mode_per_cm": "104i", "that_mode_mostly_changes": ["Si2–O8"], "free_energy_at_25_C_kJ_per_mol": {"ωB97M-V": 35.5, "PBE0-D3(BJ)": 40.8, "r²SCAN-D4": 32.6, "LC-ωPBE-D3(BJ)": 37.8, "ωB97M-V in C-PCM": 50.3}, "energy_without_thermal_terms_by_ωB97M-V_kJ_per_mol": -33.9, "centre": "Si2", "centre's_charge": 2.02, "centre's_neighbours": [{"atoms": "Si2–O6", "group": "O(Si), which leaves", "length_ang": 1.602, "bond_order": 0.75, "charge": -1.01, "hydrogen_bonds_accepted": 0}, {"atoms": "Si2–F1", "group": "F", "length_ang": 1.61, "bond_order": 0.62, "charge": -0.57, "hydrogen_bonds_accepted": 0, "angle_from_the_leaving_atom": 116}, {"atoms": "Si2–F3", "group": "F", "length_ang": 1.629, "bond_order": 0.59, "charge": -0.6, "hydrogen_bonds_accepted": 0, "angle_from_the_leaving_atom": 102}, {"atoms": "Si2–O4", "group": "O(Si)", "length_ang": 1.614, "bond_order": 0.75, "charge": -1.01, "hydrogen_bonds_accepted": 0, "angle_from_the_leaving_atom": 120}, {"atoms": "Si2–O8", "group": "O(N)", "length_ang": 2.383, "bond_order": 0.18, "charge": -0.61, "hydrogen_bonds_accepted": 2, "angle_from_the_leaving_atom": 80}]}, {"point": "intermediate 1", "what": "an adduct", "molecules": "Si₃H₉NO₃F₂ + 3 H₂O", "free_energy_at_25_C_kJ_per_mol": {"ωB97M-V": 2.0, "PBE0-D3(BJ)": 4.5, "r²SCAN-D4": -2.3, "LC-ωPBE-D3(BJ)": 0.8, "ωB97M-V in C-PCM": 8.6}, "energy_without_thermal_terms_by_ωB97M-V_kJ_per_mol": -66.4, "centre": "Si2", "centre's_charge": 1.96, "centre's_neighbours": [{"atoms": "Si2–O6", "group": "O(Si), which leaves", "length_ang": 1.653, "bond_order": 0.69, "charge": -1.02, "hydrogen_bonds_accepted": 0}, {"atoms": "Si2–F1", "group": "F", "length_ang": 1.699, "bond_order": 0.52, "charge": -0.62, "hydrogen_bonds_accepted": 0, "angle_from_the_leaving_atom": 93}, {"atoms": "Si2–F3", "group": "F", "length_ang": 1.632, "bond_order": 0.6, "charge": -0.59, "hydrogen_bonds_accepted": 0, "angle_from_the_leaving_atom": 122}, {"atoms": "Si2–O4", "group": "O(Si)", "length_ang": 1.653, "bond_order": 0.69, "charge": -1.03, "hydrogen_bonds_accepted": 0, "angle_from_the_leaving_atom": 117}, {"atoms": "Si2–O8", "group": "O(N)", "length_ang": 1.827, "bond_order": 0.46, "charge": -0.6, "hydrogen_bonds_accepted": 1, "angle_from_the_leaving_atom": 90}]}, {"point": "saddle 2", "what": "Between the two ends of its descents, Si2–O10 forms.", "unstable_mode_per_cm": "42i", "that_mode_mostly_changes": ["Si2–O10"], "free_energy_at_25_C_kJ_per_mol": {"ωB97M-V": 21.9, "PBE0-D3(BJ)": 32.3, "r²SCAN-D4": 22.4, "LC-ωPBE-D3(BJ)": 23.9, "ωB97M-V in C-PCM": 31.3}, "energy_without_thermal_terms_by_ωB97M-V_kJ_per_mol": -40.8, "centre": "Si2", "centre's_charge": 1.93, "centre's_neighbours": [{"atoms": "Si2–O6", "group": "O(Si), which leaves", "length_ang": 1.676, "bond_order": 0.63, "charge": -1.01, "hydrogen_bonds_accepted": 1}, {"atoms": "Si2–F1", "group": "F", "length_ang": 1.695, "bond_order": 0.52, "charge": -0.61, "hydrogen_bonds_accepted": 0, "angle_from_the_leaving_atom": 97}, {"atoms": "Si2–F3", "group": "F", "length_ang": 1.657, "bond_order": 0.56, "charge": -0.61, "hydrogen_bonds_accepted": 0, "angle_from_the_leaving_atom": 104}, {"atoms": "Si2–O4", "group": "O(Si)", "length_ang": 1.682, "bond_order": 0.64, "charge": -1.02, "hydrogen_bonds_accepted": 0, "angle_from_the_leaving_atom": 106}, {"atoms": "Si2–O8", "group": "O(N)", "length_ang": 1.779, "bond_order": 0.54, "charge": -0.62, "hydrogen_bonds_accepted": 0, "angle_from_the_leaving_atom": 98}, {"atoms": "Si2–O10", "group": "OH₂", "length_ang": 2.795, "bond_order": 0.08, "charge": -0.77, "hydrogen_bonds_accepted": 0, "angle_from_the_leaving_atom": 176}], "other_imaginary_modes_counted_as_real_per_cm": ["87i"]}, {"point": "intermediate 2", "what": "an adduct", "molecules": "Si₃H₁₁NO₄F₂ + 2 H₂O", "free_energy_at_25_C_kJ_per_mol": {"ωB97M-V": 17.3, "PBE0-D3(BJ)": 27.6, "r²SCAN-D4": 13.4, "LC-ωPBE-D3(BJ)": 16.7, "ωB97M-V in C-PCM": 26.9}, "energy_without_thermal_terms_by_ωB97M-V_kJ_per_mol": -63.5, "centre": "Si2", "centre's_charge": 1.89, "centre's_neighbours": [{"atoms": "Si2–O6", "group": "O(Si), which leaves", "length_ang": 1.732, "bond_order": 0.55, "charge": -1.01, "hydrogen_bonds_accepted": 1}, {"atoms": "Si2–F1", "group": "F", "length_ang": 1.705, "bond_order": 0.51, "charge": -0.64, "hydrogen_bonds_accepted": 0, "angle_from_the_leaving_atom": 171}, {"atoms": "Si2–F3", "group": "F", "length_ang": 1.684, "bond_order": 0.52, "charge": -0.63, "hydrogen_bonds_accepted": 0, "angle_from_the_leaving_atom": 91}, {"atoms": "Si2–O4", "group": "O(Si)", "length_ang": 1.721, "bond_order": 0.58, "charge": -1.02, "hydrogen_bonds_accepted": 0, "angle_from_the_leaving_atom": 97}, {"atoms": "Si2–O8", "group": "O(N)", "length_ang": 1.838, "bond_order": 0.46, "charge": -0.61, "hydrogen_bonds_accepted": 0, "angle_from_the_leaving_atom": 89}, {"atoms": "Si2–O10", "group": "OH₂", "length_ang": 1.918, "bond_order": 0.39, "charge": -0.69, "hydrogen_bonds_accepted": 0, "angle_from_the_leaving_atom": 86}]}, {"point": "saddle 3", "what": "Between the two ends of its descents, H23 moves from O10 to O12, H24 moves from O11 to O10 and H26 moves from O12 to O4.", "unstable_mode_per_cm": "538i", "that_mode_mostly_changes": ["O10–H23", "O12–H23"], "free_energy_at_25_C_kJ_per_mol": {"ωB97M-V": 49.5, "PBE0-D3(BJ)": 51.8, "r²SCAN-D4": 33.4, "LC-ωPBE-D3(BJ)": 44.1, "ωB97M-V in C-PCM": 63.0}, "energy_without_thermal_terms_by_ωB97M-V_kJ_per_mol": -26.2, "centre": "Si2", "centre's_charge": 1.87, "centre's_neighbours": [{"atoms": "Si2–O6", "group": "O(Si), which leaves", "length_ang": 1.757, "bond_order": 0.54, "charge": -1.02, "hydrogen_bonds_accepted": 0}, {"atoms": "Si2–F1", "group": "F", "length_ang": 1.703, "bond_order": 0.5, "charge": -0.64, "hydrogen_bonds_accepted": 0, "angle_from_the_leaving_atom": 92}, {"atoms": "Si2–F3", "group": "F", "length_ang": 1.719, "bond_order": 0.5, "charge": -0.65, "hydrogen_bonds_accepted": 0, "angle_from_the_leaving_atom": 90}, {"atoms": "Si2–O4", "group": "O(Si)", "length_ang": 1.783, "bond_order": 0.5, "charge": -0.98, "hydrogen_bonds_accepted": 1, "angle_from_the_leaving_atom": 92}, {"atoms": "Si2–O8", "group": "O(N)", "length_ang": 1.863, "bond_order": 0.44, "charge": -0.61, "hydrogen_bonds_accepted": 0, "angle_from_the_leaving_atom": 88}, {"atoms": "Si2–O11", "group": "OH", "length_ang": 1.769, "bond_order": 0.55, "charge": -0.86, "hydrogen_bonds_accepted": 1, "angle_from_the_leaving_atom": 175}], "other_changing_bonds": [{"atoms": "O4–H26", "length_ang": 1.513, "bond_order": 0.18}, {"atoms": "O10–H23", "length_ang": 1.255, "bond_order": 0.38}, {"atoms": "O10–H24", "length_ang": 1.037, "bond_order": 0.64}, {"atoms": "O11–H24", "length_ang": 1.511, "bond_order": 0.2}, {"atoms": "O12–H23", "length_ang": 1.169, "bond_order": 0.46}, {"atoms": "O12–H26", "length_ang": 1.034, "bond_order": 0.64}]}, {"point": "intermediate 3", "what": "an adduct", "molecules": "Si₃H₁₁NO₄F₂ + 2 H₂O", "free_energy_at_25_C_kJ_per_mol": {"ωB97M-V": 42.8, "PBE0-D3(BJ)": 51.0, "r²SCAN-D4": 37.5, "LC-ωPBE-D3(BJ)": 40.9, "ωB97M-V in C-PCM": 51.5}, "energy_without_thermal_terms_by_ωB97M-V_kJ_per_mol": -39.9, "note": "It's the same molecule as intermediate 4, but for its conformer and any protons away from the centre, with a like group named as the one that leaves. So no saddle need be crossed between them.", "centre": "Si2", "centre's_charge": 1.89, "centre's_neighbours": [{"atoms": "Si2–O6", "group": "O(Si), which leaves", "length_ang": 1.738, "bond_order": 0.56, "charge": -1.02, "hydrogen_bonds_accepted": 0}, {"atoms": "Si2–F1", "group": "F", "length_ang": 1.691, "bond_order": 0.51, "charge": -0.63, "hydrogen_bonds_accepted": 0, "angle_from_the_leaving_atom": 91}, {"atoms": "Si2–F3", "group": "F", "length_ang": 1.692, "bond_order": 0.52, "charge": -0.64, "hydrogen_bonds_accepted": 0, "angle_from_the_leaving_atom": 92}, {"atoms": "Si2–O4", "group": "OH(Si)", "length_ang": 1.91, "bond_order": 0.37, "charge": -0.84, "hydrogen_bonds_accepted": 0, "angle_from_the_leaving_atom": 89}, {"atoms": "Si2–O8", "group": "O(N)", "length_ang": 1.841, "bond_order": 0.46, "charge": -0.61, "hydrogen_bonds_accepted": 0, "angle_from_the_leaving_atom": 88}, {"atoms": "Si2–O11", "group": "OH", "length_ang": 1.737, "bond_order": 0.59, "charge": -0.89, "hydrogen_bonds_accepted": 1, "angle_from_the_leaving_atom": 173}]}, {"point": "intermediate 4", "what": "an adduct", "molecules": "Si₃H₁₁NO₄F₂ + 2 H₂O", "free_energy_at_25_C_kJ_per_mol": {"ωB97M-V": 40.6, "PBE0-D3(BJ)": 48.8, "r²SCAN-D4": 36.0, "LC-ωPBE-D3(BJ)": 38.6, "ωB97M-V in C-PCM": 48.3}, "energy_without_thermal_terms_by_ωB97M-V_kJ_per_mol": -39.7, "note": "It's the same molecule as intermediate 3, but for its conformer and any protons away from the centre, with a like group named as the one that leaves. So no saddle need be crossed between them.", "centre": "Si2", "centre's_charge": 1.89, "centre's_neighbours": [{"atoms": "Si2–O6", "group": "OH(Si), which leaves", "length_ang": 1.965, "bond_order": 0.34, "charge": -0.84, "hydrogen_bonds_accepted": 0}, {"atoms": "Si2–F1", "group": "F", "length_ang": 1.69, "bond_order": 0.52, "charge": -0.64, "hydrogen_bonds_accepted": 0, "angle_from_the_leaving_atom": 177}, {"atoms": "Si2–F3", "group": "F", "length_ang": 1.678, "bond_order": 0.52, "charge": -0.62, "hydrogen_bonds_accepted": 0, "angle_from_the_leaving_atom": 87}, {"atoms": "Si2–O4", "group": "O(Si)", "length_ang": 1.735, "bond_order": 0.57, "charge": -1.02, "hydrogen_bonds_accepted": 0, "angle_from_the_leaving_atom": 87}, {"atoms": "Si2–O8", "group": "O(N)", "length_ang": 1.832, "bond_order": 0.47, "charge": -0.61, "hydrogen_bonds_accepted": 0, "angle_from_the_leaving_atom": 85}, {"atoms": "Si2–O10", "group": "OH", "length_ang": 1.729, "bond_order": 0.6, "charge": -0.88, "hydrogen_bonds_accepted": 1, "angle_from_the_leaving_atom": 88}]}, {"point": "saddle 4", "what": "Between the two ends of its descents, Si2–O6 breaks.", "unstable_mode_per_cm": "57i", "that_mode_mostly_changes": ["Si2–O6"], "free_energy_at_25_C_kJ_per_mol": {"ωB97M-V": 43.4, "PBE0-D3(BJ)": 51.9, "r²SCAN-D4": 39.8, "LC-ωPBE-D3(BJ)": 45.1, "ωB97M-V in C-PCM": 51.2}, "energy_without_thermal_terms_by_ωB97M-V_kJ_per_mol": -34.1, "centre": "Si2", "centre's_charge": 1.93, "centre's_neighbours": [{"atoms": "Si2–O6", "group": "OH(Si), which leaves", "length_ang": 2.523, "bond_order": 0.12, "charge": -0.89, "hydrogen_bonds_accepted": 0}, {"atoms": "Si2–F1", "group": "F", "length_ang": 1.651, "bond_order": 0.56, "charge": -0.62, "hydrogen_bonds_accepted": 0, "angle_from_the_leaving_atom": 178}, {"atoms": "Si2–F3", "group": "F", "length_ang": 1.674, "bond_order": 0.53, "charge": -0.62, "hydrogen_bonds_accepted": 0, "angle_from_the_leaving_atom": 83}, {"atoms": "Si2–O4", "group": "O(Si)", "length_ang": 1.696, "bond_order": 0.62, "charge": -1.02, "hydrogen_bonds_accepted": 0, "angle_from_the_leaving_atom": 79}, {"atoms": "Si2–O8", "group": "O(N)", "length_ang": 1.807, "bond_order": 0.5, "charge": -0.61, "hydrogen_bonds_accepted": 0, "angle_from_the_leaving_atom": 82}, {"atoms": "Si2–O10", "group": "OH", "length_ang": 1.696, "bond_order": 0.65, "charge": -0.87, "hydrogen_bonds_accepted": 1, "angle_from_the_leaving_atom": 81}]}, {"point": "the products' complex", "molecules": "Si₂H₇NO₃F₂ + SiH₄O + 2 H₂O", "free_energy_at_25_C_kJ_per_mol": {"ωB97M-V": 16.1, "PBE0-D3(BJ)": 18.7, "r²SCAN-D4": 11.2, "LC-ωPBE-D3(BJ)": 15.0, "ωB97M-V in C-PCM": 23.3}, "energy_without_thermal_terms_by_ωB97M-V_kJ_per_mol": -55.5, "centre": "Si2", "centre's_charge": 1.96, "centre's_neighbours": [{"atoms": "Si2–O6", "group": "OH(Si), which leaves", "length_ang": 3.711, "bond_order": 0, "charge": -0.89, "hydrogen_bonds_accepted": 1}, {"atoms": "Si2–F1", "group": "F", "length_ang": 1.682, "bond_order": 0.54, "charge": -0.64, "hydrogen_bonds_accepted": 0}, {"atoms": "Si2–F3", "group": "F", "length_ang": 1.641, "bond_order": 0.59, "charge": -0.6, "hydrogen_bonds_accepted": 0}, {"atoms": "Si2–O4", "group": "O(Si)", "length_ang": 1.641, "bond_order": 0.69, "charge": -1.02, "hydrogen_bonds_accepted": 0}, {"atoms": "Si2–O8", "group": "O(N)", "length_ang": 1.856, "bond_order": 0.43, "charge": -0.59, "hydrogen_bonds_accepted": 1}, {"atoms": "Si2–O11", "group": "OH", "length_ang": 1.659, "bond_order": 0.72, "charge": -0.91, "hydrogen_bonds_accepted": 0}]}], "barrier": {"at_25_C_kJ_per_mol": {"ωB97M-V": 49.5, "PBE0-D3(BJ)": 51.9, "r²SCAN-D4": 42.1, "LC-ωPBE-D3(BJ)": 45.1, "ωB97M-V in C-PCM": 63.0}, "range_over_the_methods_kJ_per_mol": 20.9, "that_range_as_percent_of_ωB97M-V's_barrier": 42, "by_ωB97M-V_it_runs": "from the separate reactants to saddle 3", "its_parts_by_ωB97M-V_kJ_per_mol": {"energy_in_a_vacuum": 46.2, "the_continuum": -72.4, "zero_point_energy": 6.5, "thermal_enthalpy": -9.4, "minus_T_times_entropy": 78.7}, "the_same_rise_by_the_structures'_B3LYP-D4_kJ_per_mol": 61.0}, "rates": [{"celsius": 25, "barrier_by_ωB97M-V_kJ_per_mol": 49.5, "log10_of_the_rate_per_second_with_1_mol_per_L_of_etchant": {"ωB97M-V": 4.1, "PBE0-D3(BJ)": 3.7, "r²SCAN-D4": 5.4, "LC-ωPBE-D3(BJ)": 4.9, "ωB97M-V in C-PCM": 1.8}, "log10_of_the_dilute_rate_constant_from_the_separate_reactants_by_ωB97M-V_L_per_mol_s": 4.1}, {"celsius": 80, "barrier_by_ωB97M-V_kJ_per_mol": 63.3, "log10_of_the_rate_per_second_with_1_mol_per_L_of_etchant": {"ωB97M-V": 3.5, "PBE0-D3(BJ)": 3.2, "r²SCAN-D4": 5.2, "LC-ωPBE-D3(BJ)": 4.3, "ωB97M-V in C-PCM": 1.5}}], "another_path": {"mechanism": "associative: the centre takes a new group, and the bond breaks afterwards", "points": ["the reactants' complex", "saddle 1", "intermediate 1", "saddle 2", "intermediate 2", {"point": "saddle 5", "what": "Between the two ends of its descents, H23 moves from O10 to O12, H24 moves from O11 to O10 and H26 moves from O12 to O6.", "unstable_mode_per_cm": "589i", "that_mode_mostly_changes": ["O10–H23", "O12–H23"], "free_energy_at_25_C_kJ_per_mol": {"ωB97M-V": 50.5, "PBE0-D3(BJ)": 53.0, "r²SCAN-D4": 35.3, "LC-ωPBE-D3(BJ)": 44.9, "ωB97M-V in C-PCM": 64.1}, "energy_without_thermal_terms_by_ωB97M-V_kJ_per_mol": -26.6, "centre": "Si2", "centre's_charge": 1.87, "centre's_neighbours": [{"atoms": "Si2–O6", "group": "O(Si), which leaves", "length_ang": 1.777, "bond_order": 0.51, "charge": -0.98, "hydrogen_bonds_accepted": 1}, {"atoms": "Si2–F1", "group": "F", "length_ang": 1.703, "bond_order": 0.5, "charge": -0.65, "hydrogen_bonds_accepted": 0, "angle_from_the_leaving_atom": 89}, {"atoms": "Si2–F3", "group": "F", "length_ang": 1.723, "bond_order": 0.49, "charge": -0.65, "hydrogen_bonds_accepted": 0, "angle_from_the_leaving_atom": 178}, {"atoms": "Si2–O4", "group": "O(Si)", "length_ang": 1.767, "bond_order": 0.52, "charge": -1.02, "hydrogen_bonds_accepted": 0, "angle_from_the_leaving_atom": 90}, {"atoms": "Si2–O8", "group": "O(N)", "length_ang": 1.853, "bond_order": 0.47, "charge": -0.62, "hydrogen_bonds_accepted": 0, "angle_from_the_leaving_atom": 90}, {"atoms": "Si2–O11", "group": "OH", "length_ang": 1.772, "bond_order": 0.54, "charge": -0.85, "hydrogen_bonds_accepted": 1, "angle_from_the_leaving_atom": 91}], "other_changing_bonds": [{"atoms": "O6–H26", "length_ang": 1.512, "bond_order": 0.18}, {"atoms": "O10–H23", "length_ang": 1.247, "bond_order": 0.39}, {"atoms": "O10–H24", "length_ang": 1.037, "bond_order": 0.64}, {"atoms": "O11–H24", "length_ang": 1.511, "bond_order": 0.2}, {"atoms": "O12–H23", "length_ang": 1.175, "bond_order": 0.45}, {"atoms": "O12–H26", "length_ang": 1.035, "bond_order": 0.64}]}, "intermediate 4", "saddle 4", "the products' complex"], "barrier_at_25_C_kJ_per_mol": {"ωB97M-V": 50.5, "PBE0-D3(BJ)": 53.0, "r²SCAN-D4": 42.1, "LC-ωPBE-D3(BJ)": 45.1, "ωB97M-V in C-PCM": 64.1}}, "other_minima": [{"point": "intermediate 5", "what": "an adduct", "molecules": "Si₃H₇O₃F₂⁻ + H₄NO⁺ + 2 H₂O", "free_energy_at_25_C_kJ_per_mol": {"ωB97M-V": -1.2, "PBE0-D3(BJ)": 2.9, "r²SCAN-D4": -6.3, "LC-ωPBE-D3(BJ)": -1.4, "ωB97M-V in C-PCM": 7.3}, "energy_without_thermal_terms_by_ωB97M-V_kJ_per_mol": -78.5, "centre": "Si2", "centre's_charge": 1.94, "centre's_neighbours": [{"atoms": "Si2–O6", "group": "O(Si), which leaves", "length_ang": 1.658, "bond_order": 0.69, "charge": -1.02, "hydrogen_bonds_accepted": 0}, {"atoms": "Si2–F1", "group": "F", "length_ang": 1.739, "bond_order": 0.47, "charge": -0.63, "hydrogen_bonds_accepted": 0, "angle_from_the_leaving_atom": 91}, {"atoms": "Si2–F3", "group": "F", "length_ang": 1.71, "bond_order": 0.48, "charge": -0.63, "hydrogen_bonds_accepted": 1, "angle_from_the_leaving_atom": 91}, {"atoms": "Si2–O4", "group": "O(Si)", "length_ang": 1.68, "bond_order": 0.65, "charge": -1.0, "hydrogen_bonds_accepted": 1, "angle_from_the_leaving_atom": 119}, {"atoms": "Si2–O10", "group": "OH", "length_ang": 1.679, "bond_order": 0.69, "charge": -0.88, "hydrogen_bonds_accepted": 1, "angle_from_the_leaving_atom": 122}]}], "ways_into_side_wells": [{"from": "the reactants' complex", "to": "intermediate 5", "point": "saddle 6", "what": "Between the two ends of its descents, Si2–O10 forms and H22 moves from O10 to O8.", "unstable_mode_per_cm": "149i", "that_mode_mostly_changes": ["Si2–O10"], "free_energy_at_25_C_kJ_per_mol": {"ωB97M-V": 61.1, "PBE0-D3(BJ)": 63.7, "r²SCAN-D4": 56.1, "LC-ωPBE-D3(BJ)": 61.8, "ωB97M-V in C-PCM": 73.1}, "energy_without_thermal_terms_by_ωB97M-V_kJ_per_mol": -7.8, "centre": "Si2", "centre's_charge": 2.02, "centre's_neighbours": [{"atoms": "Si2–O6", "group": "O(Si), which leaves", "length_ang": 1.605, "bond_order": 0.74, "charge": -1.01, "hydrogen_bonds_accepted": 0}, {"atoms": "Si2–F1", "group": "F", "length_ang": 1.604, "bond_order": 0.64, "charge": -0.58, "hydrogen_bonds_accepted": 0, "angle_from_the_leaving_atom": 117}, {"atoms": "Si2–F3", "group": "F", "length_ang": 1.639, "bond_order": 0.58, "charge": -0.6, "hydrogen_bonds_accepted": 0, "angle_from_the_leaving_atom": 101}, {"atoms": "Si2–O4", "group": "O(Si)", "length_ang": 1.608, "bond_order": 0.75, "charge": -1.01, "hydrogen_bonds_accepted": 0, "angle_from_the_leaving_atom": 119}, {"atoms": "Si2–O10", "group": "OH₂", "length_ang": 2.346, "bond_order": 0.19, "charge": -0.73, "hydrogen_bonds_accepted": 1, "angle_from_the_leaving_atom": 80}], "other_changing_bonds": [{"atoms": "O8–H22", "length_ang": 1.568, "bond_order": 0.18}, {"atoms": "O10–H22", "length_ang": 1.021, "bond_order": 0.67}]}, {"from": "intermediate 2", "to": "intermediate 5", "point": "saddle 7", "what": "Between the two ends of its descents, Si2–O8 breaks, H19 moves from O12 to O8, H21 moves from O11 to O10 and H27 moves from O10 to O12.", "unstable_mode_per_cm": "255i", "that_mode_mostly_changes": ["O8–H19", "O12–H19"], "free_energy_at_25_C_kJ_per_mol": {"ωB97M-V": 56.5, "PBE0-D3(BJ)": 60.1, "r²SCAN-D4": 41.8, "LC-ωPBE-D3(BJ)": 54.3, "ωB97M-V in C-PCM": 70.8}, "energy_without_thermal_terms_by_ωB97M-V_kJ_per_mol": -15.1, "centre": "Si2", "centre's_charge": 1.88, "centre's_neighbours": [{"atoms": "Si2–O6", "group": "O(Si), which leaves", "length_ang": 1.748, "bond_order": 0.56, "charge": -1.01, "hydrogen_bonds_accepted": 1}, {"atoms": "Si2–F1", "group": "F", "length_ang": 1.7, "bond_order": 0.49, "charge": -0.64, "hydrogen_bonds_accepted": 0, "angle_from_the_leaving_atom": 90}, {"atoms": "Si2–F3", "group": "F", "length_ang": 1.705, "bond_order": 0.5, "charge": -0.65, "hydrogen_bonds_accepted": 0, "angle_from_the_leaving_atom": 90}, {"atoms": "Si2–O4", "group": "O(Si)", "length_ang": 1.713, "bond_order": 0.59, "charge": -1.03, "hydrogen_bonds_accepted": 0, "angle_from_the_leaving_atom": 95}, {"atoms": "Si2–O8", "group": "O(N)", "length_ang": 2.106, "bond_order": 0.3, "charge": -0.52, "hydrogen_bonds_accepted": 1, "angle_from_the_leaving_atom": 83}, {"atoms": "Si2–O11", "group": "OH", "length_ang": 1.739, "bond_order": 0.59, "charge": -0.87, "hydrogen_bonds_accepted": 1, "angle_from_the_leaving_atom": 166}], "other_changing_bonds": [{"atoms": "O8–H19", "length_ang": 1.282, "bond_order": 0.35}, {"atoms": "O10–H27", "length_ang": 1.52, "bond_order": 0.2}, {"atoms": "O12–H19", "length_ang": 1.144, "bond_order": 0.48}, {"atoms": "O12–H27", "length_ang": 1.034, "bond_order": 0.64}], "other_imaginary_modes_counted_as_real_per_cm": ["4i"]}, {"from": "intermediate 4", "to": "an adduct", "point": "saddle 8", "what": "Between the two ends of its descents, H27 moves from O6 to O12.", "unstable_mode_per_cm": "325i", "that_mode_mostly_changes": ["O6–H27", "O12–H27"], "free_energy_at_25_C_kJ_per_mol": {"ωB97M-V": 54.8, "PBE0-D3(BJ)": 59.2, "r²SCAN-D4": 41.8, "LC-ωPBE-D3(BJ)": 50.1, "ωB97M-V in C-PCM": 68.9}, "energy_without_thermal_terms_by_ωB97M-V_kJ_per_mol": -24.8, "centre": "Si2", "centre's_charge": 1.87, "centre's_neighbours": [{"atoms": "Si2–O6", "group": "O(Si), which leaves", "length_ang": 1.824, "bond_order": 0.46, "charge": -0.93, "hydrogen_bonds_accepted": 1}, {"atoms": "Si2–F1", "group": "F", "length_ang": 1.711, "bond_order": 0.49, "charge": -0.63, "hydrogen_bonds_accepted": 0, "angle_from_the_leaving_atom": 89}, {"atoms": "Si2–F3", "group": "F", "length_ang": 1.706, "bond_order": 0.51, "charge": -0.64, "hydrogen_bonds_accepted": 0, "angle_from_the_leaving_atom": 178}, {"atoms": "Si2–O4", "group": "O(Si)", "length_ang": 1.745, "bond_order": 0.55, "charge": -1.03, "hydrogen_bonds_accepted": 0, "angle_from_the_leaving_atom": 88}, {"atoms": "Si2–O8", "group": "O(N)", "length_ang": 1.861, "bond_order": 0.46, "charge": -0.62, "hydrogen_bonds_accepted": 0, "angle_from_the_leaving_atom": 89}, {"atoms": "Si2–O11", "group": "OH", "length_ang": 1.753, "bond_order": 0.57, "charge": -0.89, "hydrogen_bonds_accepted": 1, "angle_from_the_leaving_atom": 90}], "other_changing_bonds": [{"atoms": "O6–H27", "length_ang": 1.287, "bond_order": 0.34}, {"atoms": "O12–H27", "length_ang": 1.144, "bond_order": 0.49}]}, {"from": "an adduct", "to": "intermediate 5", "point": "saddle 9", "what": "Between the two ends of its descents, Si2–O8 breaks and H19 moves from O12 to O8.", "unstable_mode_per_cm": "348i", "that_mode_mostly_changes": ["O8–H19", "O12–H19"], "free_energy_at_25_C_kJ_per_mol": {"ωB97M-V": 59.2, "PBE0-D3(BJ)": 61.9, "r²SCAN-D4": 45.1, "LC-ωPBE-D3(BJ)": 55.4, "ωB97M-V in C-PCM": 73.5}, "energy_without_thermal_terms_by_ωB97M-V_kJ_per_mol": -14.5, "centre": "Si2", "centre's_charge": 1.89, "centre's_neighbours": [{"atoms": "Si2–O6", "group": "O(Si), which leaves", "length_ang": 1.755, "bond_order": 0.55, "charge": -1.01, "hydrogen_bonds_accepted": 1}, {"atoms": "Si2–F1", "group": "F", "length_ang": 1.679, "bond_order": 0.53, "charge": -0.63, "hydrogen_bonds_accepted": 0, "angle_from_the_leaving_atom": 95}, {"atoms": "Si2–F3", "group": "F", "length_ang": 1.697, "bond_order": 0.51, "charge": -0.65, "hydrogen_bonds_accepted": 0, "angle_from_the_leaving_atom": 88}, {"atoms": "Si2–O4", "group": "O(Si)", "length_ang": 1.729, "bond_order": 0.57, "charge": -1.04, "hydrogen_bonds_accepted": 0, "angle_from_the_leaving_atom": 92}, {"atoms": "Si2–O8", "group": "O(N)", "length_ang": 2.129, "bond_order": 0.27, "charge": -0.51, "hydrogen_bonds_accepted": 1, "angle_from_the_leaving_atom": 83}, {"atoms": "Si2–O11", "group": "OH", "length_ang": 1.737, "bond_order": 0.59, "charge": -0.88, "hydrogen_bonds_accepted": 1, "angle_from_the_leaving_atom": 168}], "other_changing_bonds": [{"atoms": "O8–H19", "length_ang": 1.258, "bond_order": 0.37}, {"atoms": "O12–H19", "length_ang": 1.162, "bond_order": 0.47}]}], "net_reaction": {"about": "That bond's reaction with the neutral reagent, between separate molecules in the continuum with no explicit water, each at 1 mol/L but for water, which is pure. Against eight measured equilibria, ωB97M-V's net reactions are 28 kJ/mol (109%) too favourable for the four in which HF replaces a borate's OH, and 6 (47%) off on average for the rest.", "smiles": "F[Si](F)(O[SiH3])O[SiH3] + NO >> NO[Si](F)(F)O[SiH3] + O[SiH3]", "free_energy_at_25_C_kJ_per_mol": {"ωB97M-V": 22.0, "PBE0-D3(BJ)": 25.0, "r²SCAN-D4": 20.4, "LC-ωPBE-D3(BJ)": 27.2, "CCSD(T)": 23.5, "ωB97M-V in C-PCM": 25.2}, "energy_without_thermal_terms_by_ωB97M-V_kJ_per_mol": 22.8}, "starts_in_the_search": 10361, "series": ["Si–OSiH₃, with F or OSiH₃ on the centre, in which what changes is the number of OSiH₃ groups on the centre", "Si(OSiH₃)–OSiH₃, with OH or F on the centre, in which what changes is the number of F groups on the centre", "Si(OSiH₃)F₂–OSiH₃ with each etchant"], "structures_ang": {"the separate cluster": ["F 0.261 2.665 0.626", "Si -0.542 1.388 0.104", "F -1.991 1.951 -0.260", "O 0.155 0.840 -1.214", "Si 0.895 -0.224 -2.245", "O -0.681 0.331 1.283", "Si -0.407 -1.057 2.145", "H 0.279 -0.064 -3.579", "H 0.693 -1.600 -1.737", "H 2.336 0.105 -2.293", "H 0.588 -1.880 1.422", "H 0.105 -0.674 3.479", "H -1.691 -1.781 2.269"], "the reactants' complex": ["F -2.156 1.278 -3.817", "Si -1.447 1.012 -2.406", "F -0.105 1.880 -2.497", "O -1.112 -0.546 -2.355", "Si -0.291 -1.802 -1.644", "O -2.433 1.590 -1.294", "Si -2.659 2.029 0.293", "O -0.090 0.686 0.137", "N 1.171 1.347 0.218", "O 1.904 -2.501 1.867", "O 3.238 -0.324 0.963", "O -0.234 -0.877 2.309", "H -0.433 -2.949 -2.570", "H -0.909 -2.136 -0.345", "H 1.139 -1.461 -1.490", "H -2.702 0.836 1.162", "H -3.985 2.692 0.318", "H -1.628 2.995 0.725", "H -1.056 -1.388 2.260", "H 1.374 1.623 -0.747", "H 1.008 2.226 0.724", "H 2.348 -2.821 2.666", "H 2.469 -1.754 1.534", "H 2.496 0.303 0.705", "H 3.728 -0.485 0.142", "H -0.130 0.091 0.935", "H 0.494 -1.544 2.210"], "saddle 1": ["F -2.352 -1.320 0.385", "Si -1.669 -1.034 -1.044", "F -2.928 -1.518 -1.956", "O -0.547 -2.092 -1.518", "Si 1.099 -2.308 -1.525", "O -1.533 0.507 -1.460", "Si -0.903 1.811 -2.246", "O 0.042 -0.362 0.473", "N 0.098 -1.058 1.677", "O 2.451 0.908 0.301", "O -0.710 2.133 1.234", "O 0.455 1.071 3.504", "H 1.356 -3.413 -2.475", "H 1.780 -1.081 -1.991", "H 1.585 -2.703 -0.183", "H -1.027 1.594 -3.707", "H -1.679 3.006 -1.847", "H 0.522 1.977 -1.888", "H 0.820 -1.795 1.652", "H -0.807 -1.512 1.876", "H 0.313 -0.397 2.466", "H 2.835 0.696 -0.562", "H 1.575 0.446 0.303", "H -1.676 2.194 1.279", "H -0.523 1.230 0.865", "H 1.372 1.378 3.580", "H 0.050 1.642 2.807"], "intermediate 1": ["F 3.115 0.442 0.830", "Si 1.426 0.336 0.678", "F 1.291 1.888 1.164", "O 1.491 -0.040 -0.931", "Si 2.670 -0.439 -2.014", "O 1.310 -0.922 1.744", "Si 2.373 -1.916 2.525", "O -0.397 0.413 0.582", "N -1.000 -0.784 0.205", "O -3.894 1.710 -1.439", "O -1.287 2.441 -1.099", "O -3.696 -0.393 0.267", "H 1.988 -0.803 -3.278", "H 3.574 0.710 -2.258", "H 3.460 -1.597 -1.530", "H 3.268 -2.594 1.558", "H 1.564 -2.929 3.242", "H 3.185 -1.153 3.504", "H -2.057 -0.659 0.241", "H -0.717 -1.538 0.852", "H -0.712 -1.049 -0.751", "H -4.455 2.444 -1.146", "H -2.964 2.044 -1.362", "H -0.940 1.729 -0.512", "H -0.748 2.385 -1.903", "H -3.994 -0.120 1.148", "H -3.851 0.395 -0.318"], "saddle 2": ["F 0.179 2.490 0.375", "Si -0.031 0.821 0.581", "F -0.743 1.149 2.040", "O -0.149 0.610 -1.083", "Si 0.056 1.579 -2.394", "O 1.557 0.460 0.978", "Si 2.872 1.420 1.261", "O -0.734 -0.794 0.834", "N -0.624 -1.755 -0.171", "O -2.690 1.510 0.069", "O 2.031 -2.272 0.582", "O -2.778 -3.502 0.233", "H -0.072 0.716 -3.594", "H -0.984 2.636 -2.451", "H 1.397 2.214 -2.400", "H 3.984 0.515 1.639", "H 2.606 2.367 2.371", "H 3.251 2.180 0.046", "H -3.619 -3.028 0.133", "H -0.678 -1.287 -1.091", "H -1.411 -2.438 -0.051", "H -2.923 1.903 0.924", "H -2.719 2.256 -0.549", "H 2.010 -1.307 0.765", "H 2.701 -2.381 -0.109", "H 0.303 -2.228 -0.083", "H -2.795 -3.834 1.145"], "intermediate 2": ["F 1.958 -1.560 -0.632", "Si 0.662 -0.530 -0.222", "F 0.855 0.327 -1.659", "O -0.506 -1.632 -0.838", "Si -1.696 -1.565 -1.949", "O -0.467 0.641 0.372", "Si -1.516 0.529 1.630", "O 0.600 -1.358 1.417", "N 0.389 -2.725 1.358", "O 2.017 0.560 0.588", "O -0.602 3.027 -0.908", "O 1.910 3.120 0.138", "H -1.157 -1.568 -3.335", "H -2.557 -2.764 -1.780", "H -2.539 -0.351 -1.785", "H -2.273 -0.748 1.632", "H -0.849 0.697 2.946", "H -2.488 1.641 1.468", "H -0.630 2.927 -1.872", "H -0.224 -2.932 0.542", "H 1.278 -3.239 1.248", "H -0.067 -3.036 2.227", "H 2.918 0.255 0.392", "H 2.578 3.397 -0.507", "H -0.618 2.103 -0.551", "H 1.037 3.228 -0.321", "H 1.987 1.560 0.400"], "saddle 3": ["F -1.290 1.020 1.045", "Si -0.700 -0.447 0.414", "F -2.085 -1.302 0.969", "O 0.785 0.369 -0.138", "Si 1.871 -0.190 -1.239", "O -1.492 -0.170 -1.129", "Si -2.047 1.173 -1.861", "O -0.034 -2.040 -0.286", "N -0.799 -2.614 -1.291", "O 1.231 1.027 3.232", "O 0.139 -0.856 1.917", "O 1.492 2.372 1.246", "H 2.755 -1.251 -0.694", "H 1.231 -0.685 -2.483", "H 2.731 0.969 -1.598", "H -2.367 0.829 -3.272", "H -3.288 1.693 -1.227", "H -1.044 2.271 -1.870", "H -1.445 -3.321 -0.908", "H -0.185 -3.065 -1.982", "H -1.348 -1.845 -1.741", "H 2.090 0.728 3.572", "H 1.408 1.810 2.267", "H 0.794 0.215 2.757", "H -0.410 -1.420 2.479", "H 1.165 1.635 0.599", "H 0.841 3.094 1.222"], "intermediate 3": ["F -1.312 0.938 0.995", "Si -0.737 -0.538 0.405", "F -2.107 -1.413 0.873", "O 0.856 0.378 -0.119", "Si 2.080 -0.249 -1.094", "O -1.392 -0.214 -1.172", "Si -1.998 1.126 -1.879", "O 0.065 -2.034 -0.310", "N -0.558 -2.600 -1.415", "O 1.074 1.066 3.418", "O 0.109 -0.901 1.878", "O 1.459 2.473 1.171", "H 2.848 -1.297 -0.392", "H 1.504 -0.751 -2.357", "H 2.960 0.910 -1.368", "H -2.233 0.812 -3.312", "H -3.292 1.542 -1.278", "H -1.057 2.274 -1.801", "H -1.189 -3.364 -1.129", "H 0.151 -2.980 -2.058", "H -1.108 -1.847 -1.887", "H 0.671 0.316 2.895", "H 1.318 2.106 2.088", "H 0.369 1.375 4.007", "H -0.347 -1.579 2.396", "H 1.056 1.267 0.376", "H 0.810 3.186 1.069"], "intermediate 4": ["F 2.070 -1.495 -0.974", "Si 0.860 -0.487 -0.360", "F 0.801 0.530 -1.693", "O -0.384 -1.524 -0.983", "Si -1.452 -1.407 -2.210", "O -0.592 0.594 0.405", "Si -1.507 0.196 1.757", "O 0.770 -1.412 1.220", "N 0.409 -2.747 1.118", "O 1.975 0.582 0.417", "O -0.681 3.047 -0.309", "O 1.948 3.239 0.190", "H -0.783 -1.433 -3.537", "H -2.368 -2.574 -2.127", "H -2.265 -0.166 -2.125", "H -2.623 1.170 1.772", "H -2.035 -1.174 1.607", "H -0.720 0.332 3.002", "H -0.881 3.160 -1.251", "H -0.186 -2.851 0.266", "H 1.242 -3.350 1.036", "H -0.121 -3.025 1.957", "H 2.338 0.239 1.245", "H 2.019 2.247 0.269", "H -0.647 1.565 0.069", "H 0.287 3.262 -0.210", "H 2.526 3.481 -0.550"], "saddle 4": ["F 2.281 -1.520 -1.095", "Si 1.029 -0.649 -0.461", "F 0.900 0.482 -1.688", "O -0.259 -1.554 -1.094", "Si -1.228 -1.403 -2.411", "O -0.939 0.613 0.486", "Si -1.377 0.375 2.062", "O 0.876 -1.574 1.084", "N 0.243 -2.808 1.062", "O 1.872 0.495 0.465", "O -0.836 3.138 -0.345", "O 1.837 3.167 0.100", "H -0.441 -1.454 -3.669", "H -2.168 -2.551 -2.388", "H -2.010 -0.144 -2.385", "H -2.516 1.266 2.404", "H -1.801 -1.037 2.206", "H -0.264 0.657 3.003", "H -1.032 3.226 -1.290", "H -0.369 -2.841 0.220", "H 0.933 -3.574 1.018", "H -0.323 -2.919 1.916", "H 2.067 0.233 1.375", "H 1.901 2.182 0.207", "H -0.926 1.553 0.143", "H 0.146 3.262 -0.267", "H 2.404 3.379 -0.657"], "the products' complex": ["F 3.643 -0.423 -1.423", "Si 2.022 -0.033 -1.199", "F 2.011 0.847 -2.585", "O 1.538 -1.599 -1.249", "Si 0.290 -2.596 -1.645", "O -0.509 -0.450 1.482", "Si 0.651 -0.849 2.597", "O 0.231 0.408 -0.990", "N -0.075 1.768 -1.025", "O -3.055 0.519 1.690", "O 2.297 0.793 0.214", "O -2.745 1.998 -0.572", "H 0.860 -3.939 -1.901", "H -0.684 -2.686 -0.533", "H -0.397 -2.112 -2.867", "H 1.654 -1.775 2.019", "H -0.079 -1.524 3.696", "H 1.338 0.349 3.137", "H -1.124 1.882 -0.871", "H 0.439 2.276 -0.287", "H 0.181 2.171 -1.939", "H -3.130 1.076 2.480", "H -3.274 1.580 -1.269", "H -2.141 0.145 1.722", "H 3.224 0.843 0.489", "H -2.930 1.471 0.250", "H -0.236 -0.141 0.582"], "saddle 5": ["F 1.298 1.483 1.176", "Si 0.900 0.171 0.166", "F 2.506 0.154 -0.460", "O 0.517 -1.304 -0.729", "Si 0.244 -1.573 -2.315", "O -0.734 0.179 0.862", "Si -1.788 -1.086 0.904", "O 1.481 -0.904 1.559", "N 2.070 -2.095 1.169", "O -1.009 3.298 -0.618", "O 0.387 1.238 -1.152", "O -1.651 2.442 1.543", "H 0.182 -3.045 -2.517", "H -1.041 -0.995 -2.787", "H 1.332 -1.036 -3.175", "H -2.895 -0.662 1.803", "H -1.189 -2.321 1.466", "H -2.383 -1.394 -0.419", "H 1.609 -2.405 0.286", "H 3.081 -1.979 0.997", "H 1.938 -2.803 1.904", "H -1.770 3.340 -1.220", "H -1.392 2.956 0.519", "H -0.443 2.476 -0.901", "H 1.142 1.510 -1.692", "H -1.257 1.499 1.381", "H -1.132 2.858 2.251"], "intermediate 5": ["F 0.403 2.535 -0.149", "Si 0.595 0.905 0.424", "F 0.735 -0.699 0.999", "O 0.186 0.317 -1.097", "Si -0.125 1.114 -2.521", "O 2.191 1.187 0.776", "Si 3.199 2.479 0.611", "O -2.336 -1.856 -0.931", "N -0.987 -2.219 -1.009", "O -0.627 1.149 1.549", "O -2.615 -0.717 1.395", "O -0.131 -3.259 1.430", "H -0.393 0.046 -3.514", "H -1.320 1.981 -2.412", "H 1.046 1.907 -2.959", "H 3.329 2.888 -0.809", "H 4.529 2.051 1.109", "H 2.738 3.636 1.416", "H 0.216 -2.360 1.597", "H -0.389 -1.360 -1.078", "H -0.869 -2.792 -1.854", "H -1.007 2.040 1.527", "H -1.900 -0.042 1.517", "H -2.449 -1.409 -0.024", "H -2.469 -1.372 2.096", "H -0.699 -2.774 -0.160", "H -0.851 -3.375 2.070"], "saddle 6": ["F -1.510 2.047 1.806", "Si -0.402 1.755 0.684", "F 0.466 3.130 0.896", "O -0.902 1.929 -0.835", "Si -0.756 2.747 -2.263", "O 0.698 0.636 1.022", "Si 2.113 0.142 1.707", "O -0.578 -1.764 -1.132", "N 0.108 -2.719 -0.386", "O -1.718 -0.183 0.563", "O -0.688 -2.069 2.297", "O 1.230 -0.301 -2.452", "H -1.510 4.020 -2.169", "H 0.670 3.031 -2.545", "H -1.333 1.900 -3.329", "H 1.944 0.042 3.175", "H 2.447 -1.182 1.138", "H 3.187 1.113 1.391", "H 1.629 0.298 -1.805", "H 1.130 -2.621 -0.495", "H -0.139 -3.675 -0.684", "H -1.324 -0.790 -0.157", "H -2.642 -0.026 0.317", "H -1.346 -2.673 2.672", "H -0.111 -2.630 0.636", "H -1.209 -1.342 1.887", "H 0.544 -0.814 -1.940"], "saddle 7": ["F -0.173 1.084 0.429", "Si 0.037 -0.599 0.320", "F 0.190 -2.252 -0.065", "O 0.161 -0.853 2.009", "Si -0.283 0.010 3.316", "O 1.752 -0.381 0.062", "Si 3.004 -0.593 1.092", "O -0.053 -0.311 -1.764", "N 1.177 -0.285 -2.417", "O -3.216 1.236 -0.664", "O -1.690 -0.727 0.155", "O -1.505 1.476 -2.526", "H -1.726 0.373 3.285", "H 0.497 1.268 3.463", "H -0.041 -0.820 4.525", "H 3.057 -1.968 1.653", "H 4.251 -0.363 0.317", "H 2.978 0.372 2.221", "H -0.794 0.652 -2.173", "H 1.290 0.579 -2.969", "H -2.708 0.451 -0.287", "H 1.894 -0.320 -1.649", "H -4.073 0.886 -0.953", "H -1.053 2.334 -2.454", "H -1.977 -1.626 -0.054", "H 1.271 -1.097 -3.045", "H -2.269 1.474 -1.828"], "saddle 8": ["F 2.030 1.160 1.385", "Si 1.189 0.403 0.101", "F 2.513 0.693 -0.935", "O 0.361 -0.565 -1.091", "Si 0.367 -0.553 -2.722", "O -0.181 0.063 1.256", "Si -0.191 0.450 2.875", "O 2.034 -1.138 0.713", "N 1.305 -2.308 0.577", "O -2.115 1.854 -1.119", "O 0.405 1.901 -0.364", "O -2.319 -0.326 0.172", "H 1.558 -1.250 -3.277", "H -0.844 -1.272 -3.196", "H 0.339 0.825 -3.277", "H -1.513 -0.010 3.371", "H -0.083 1.907 3.112", "H 0.872 -0.271 3.608", "H 0.644 -2.187 -0.220", "H 1.941 -3.094 0.386", "H 0.767 -2.522 1.430", "H -2.184 1.807 -2.085", "H -2.380 0.524 -0.410", "H -1.132 1.930 -0.908", "H 0.976 2.454 -0.913", "H -3.040 -0.286 0.823", "H -1.318 -0.189 0.708"], "saddle 9": ["F -0.228 0.432 2.776", "Si -0.169 0.259 1.106", "F -0.225 1.929 0.807", "O -0.138 -1.469 1.148", "Si 0.346 -2.648 0.141", "O 1.580 0.349 1.017", "Si 2.768 -0.102 2.043", "O -0.001 0.097 -1.010", "N 1.224 0.528 -1.511", "O -3.342 1.820 -0.645", "O -1.885 0.241 0.832", "O -1.733 0.991 -2.442", "H 0.506 -3.898 0.931", "H 1.653 -2.353 -0.509", "H -0.647 -2.921 -0.933", "H 2.561 -1.471 2.581", "H 4.049 -0.081 1.291", "H 2.886 0.834 3.192", "H -0.918 0.530 -1.754", "H 1.147 1.461 -1.944", "H -2.821 1.279 0.027", "H 1.853 0.573 -0.670", "H -3.209 2.750 -0.404", "H -2.444 1.385 -1.811", "H -2.248 -0.652 0.898", "H 1.589 -0.141 -2.205", "H -2.156 0.281 -2.954"]}, "run_times": ["search by a learned potential (OrbMol-v2) plus a model of solvation (27 atoms): 961 s on 32 vCPUs (AMD EPYC).", "convergence of saddles, with the descents to their ends, by B3LYP-D4 in C-PCM water, in PySCF, 10 runs (27 atoms): 274 to 1,261 s each on 8 vCPUs (AMD EPYC, Intel Xeon).", "relaxation of the lowest candidates by B3LYP-D4 in C-PCM water, in PySCF, 8 runs (27 atoms): 41 to 597 s each on 8 vCPUs (AMD EPYC, Intel Xeon).", "vibrations by B3LYP-D4 in C-PCM water, in PySCF, 16 runs (27 atoms): 376 to 1,818 s each on 32 vCPUs (AMD EPYC, Intel Xeon).", "def2-TZVPD single points in PySCF, in four functionals in SMD water, and in ωB97M-V also in C-PCM and a vacuum, 24 runs (5 to 27 atoms): 28 to 1,407 s each on 4 vCPUs (AMD EPYC, Intel Xeon).", "search by a learned potential (OrbMol-v2) plus a model of solvation, 5 runs (5 to 14 atoms): 11 to 363 s each on 16 vCPUs (AMD EPYC, Intel Xeon).", "relaxation of the lowest candidates by B3LYP-D4 in C-PCM water, in PySCF, 7 runs (5 to 14 atoms): 17 to 272 s each on 4 vCPUs (AMD EPYC).", "vibrations by B3LYP-D4 in C-PCM water, in PySCF (13 atoms): 110 s on 16 vCPUs (Intel Xeon).", "vibrations by B3LYP-D4 in C-PCM water, in PySCF, 6 runs (5 to 14 atoms): 11 to 294 s each on 4 vCPUs (AMD EPYC, Intel Xeon).", "search by a learned potential (OrbMol-v2) plus a model of solvation, 2 runs (5 to 6 atoms): 18 to 72 s each on 4 vCPUs (AMD EPYC)."]}